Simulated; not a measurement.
{"formula": "RhIrAl2", "space_group": "Fm-3m", "property": "plasma frequency and Fermi velocity", "method": {"name": "r²SCAN", "program": "The DFT code and BoltzTraP2 26.3.1", "known_error": "In our tests on 28 metals, its plasma frequencies missed the measured ones by 13% in the median and were mostly too high, most of all in the magnets Fe and FeSn, at 1.7 and 2.6 times the measured."}, "notes": ["BoltzTraP2 interpolated the bands from 145 irreducible k-points. The sums over the Fermi surface are at 300 K, without spin–orbit coupling. The plasma frequency is Drude's, unscreened. All electrons are taken to have one mean free path λ, which isn't calculated. Correlations that make electrons heavier are left out."], "structure": {"cell": {"a": 5.973}, "sites": [["Rh", "4a", 0, 0, 0], ["Ir", "4b", 0.5, 0.5, 0.5], ["Al", "8c", 0.25, 0.25, 0.25]], "relaxed_in": "r²SCAN", "starting_structure": "a calculated one from the Materials Project"}, "values": {"plasma_frequency_eV": 4.81, "rms_fermi_velocity_1e5_m_per_s": 6.17, "resistivity_times_mean_free_path_1e-16_ohm_m2": 18.0}, "ground_state": {"method": "r²SCAN", "program": "dft", "energy_above_hull_meV_per_atom": 0, "magnetic_order": "none"}, "notes_on_the_results": {"notes": ["On their own k-mesh, these sums have 0.31 states per eV and atom at the Fermi level."]}, "run_times": {"this_property": ["r²SCAN single point with band energies, 3 runs (4 atoms, 9×9×9 k-mesh): from 5 s (bands at 56 k-points) to 8 s (bands at 320 k-points) on 4 vCPUs (AMD EPYC), summing to 20 s.", "BoltzTraP2, band interpolation and Boltzmann transport, 2 runs (4 atoms, 5 bands): 9 s (145 irreducible k-points) and 16 s (56 irreducible k-points) on 4 vCPUs (Intel Xeon).", "Together these used 3.0 vCPU-minutes."]}}